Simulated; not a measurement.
{"formula": "LiNbO3", "space_group": "R3c", "property": "a dopant's or impurity's charge states, levels and formation energy", "of": {"defect": "K on Li's site"}, "series": ["Guests on Li's site in LiNbO3 (R3c)", "K on Li's site in different crystals"], "results": {"r²SCAN": {"method": {"name": "r²SCAN supercell at one k-point, searched from several starting structures in PBEsol, with more supplied afterwards, corrected for its size, and set against HSE06's band edges, with the energies of the states that are stable or nearly so from a larger supercell of 190 atoms", "program": "VASP 6.6.1 for the supercells and the alignment of the band edges, and our DFT code for the host's permittivities, gap in HSE06 and competing phases, with our own scripts for the search, the relaxations and the size correction", "known_error": "As it's run here, against 16 measured levels of s and p elements on a site (12 in Si or Ge), this method was 0.09 eV off on average, or 7% of the gap (34% at worst), where guessing mid-gap is 31% off. That passed our mark. It gave no value for 2 more. The tests of the method as it's run here weren't blind: the calculation, and our rules for which values count, were refined after results on those cases had been seen, though nothing was fitted to them. Formation energies were checked only for 8 interstitial 3d metals in Si, and were 0.43 eV (16%) from measured ones on average, and mostly too low.", "formation_energies": "They are VASP's, all lowered by 0.24 eV, which is our DFT code's difference from it on single points at a charge of 0, each with its own elements. That is because VASP's PAW files here are lighter. At a charge of +4 the shifted energy still lies about 0.13 eV above our DFT code's."}, "values": {"host_band_gap_in_HSE06_eV": 5.03, "stable_charges": [4, 0], "further_charges_may_be_stable": true, "transition_levels": [{"charges": "+4/0", "above_valence_band_eV": 1.19, "below_conduction_band_eV": 3.84}], "formation_energy_with_fermi_level_at_valence_band_top_eV": {"+4": -2.87, "+3": -1.6, "+1": 0.86, "0": 1.9}, "formation_energy_with_fermi_level_in_mid_gap_eV": 1.9, "growth_for_these_energies": {"favours_the_defect": "most", "chemical_potentials_from_elements_at_0_K_eV": {"K": -2.87, "Li": -2.97}, "in_equilibrium_with": ["solid KNbO₃ from the Materials Project"]}, "capture_of_a_carrier": {"charge_before": 4, "captures": "electron", "zero_phonon_line_eV": 3.77, "relaxation_energy_eV": 2.86, "mean_phonon_energy_meV": null, "huang_rhys_factor": null, "classical_barrier_to_nonradiative_capture_eV": 0.07, "emission_peak_if_radiative_eV": null, "emission_width_at_300_K_eV": null}}, "bader_charges": {"method": "Bader's partition of r²SCAN's density in our DFT code, on VASP's structures and spins, in units of e. They are usually much smaller than formal charges.", "by_the_cell's_charge": {"+4": {"guest": 0.83, "atom_that_it_replaces": 0.91, "nearest_neighbours": [{"element": "O", "count": 10, "mean_charge": -1.13, "in_the_perfect_crystal": -1.26}]}, "0": {"guest": 0.79, "atom_that_it_replaces": 0.91, "nearest_neighbours": [{"element": "O", "count": 6, "mean_charge": -1.22, "in_the_perfect_crystal": -1.26}]}, "−1": {"guest": 0.78, "atom_that_it_replaces": 0.91, "nearest_neighbours": [{"element": "O", "count": 6, "mean_charge": -1.23, "in_the_perfect_crystal": -1.26}]}}}, "second_code": {"method": "Our DFT code repeated the stable states in r²SCAN as single points on VASP's structures and spins, with its own PAW files and its own energies of the elements. It then searched each for a lower electronic state, with the spin free and the atoms held. The structures, the band edges, any change in a larger supercell and any hydrogen-like estimate are taken from the first calculation, so those aren't checked.", "levels_above_valence_band": {"(+4/0)": {"VASP_eV": 1.19, "dft_eV": 1.23, "difference_as_percent_of_the_gap": 0.7}}, "formation_energy_from_the_elements_in_mid_gap": {"dft_eV": 2.0, "difference_as_percent": -10.7}, "search_by_charge": {"+4": "It found no state more than 0.05 eV lower.", "0": "It found no state more than 0.05 eV lower.", "−1": "It found no state more than 0.05 eV lower."}}}, "HSE06": {"method": {"name": "HSE06 supercell at one k-point, with the atoms relaxed from where r²SCAN left them after a search in PBEsol, and from the structures that were supplied afterwards, and corrected for its size, with r²SCAN's changes of energy in a larger supercell of 190 atoms", "program": "Our DFT code, after the semilocal runs in VASP 6.6.1, with our own scripts for the search, the relaxations and the size correction", "known_error": "As it's run here, against 18 measured levels of s and p elements on a site (13 in Si or Ge), this method was 0.08 eV off on average, or 9% of the gap (36% at worst), and mostly too high, where guessing mid-gap is 32% off. That passed our mark. The tests of the method as it's run here weren't blind: the calculation, and our rules for which values count, were refined after results on those cases had been seen, though nothing was fitted to them."}, "values": {"host_band_gap_eV": 5.13, "stable_charges": [4, 0], "further_charges_may_be_stable": true, "transition_levels": [{"charges": "+4/0", "above_valence_band_eV": 1.34, "below_conduction_band_eV": 3.79}]}}, "DD-RSH-CAM": {"method": {"name": "DD-RSH-CAM supercell at one k-point, with the atoms relaxed from where r²SCAN left them after a search in PBEsol, and from the structures that were supplied afterwards, and corrected for its size, with r²SCAN's changes of energy in a larger supercell of 190 atoms", "program": "Our DFT code, after the semilocal runs in VASP 6.6.1, with our own scripts for the search, the relaxations and the size correction", "known_error": "As it's run here, against 16 measured levels of s and p elements on a site (13 in Si or Ge), this method was 0.10 eV off on average, or 10% of the gap (42% at worst), and mostly too high, where guessing mid-gap is 31% off. That passed our mark. It gave no value for 2 more. The tests of the method as it's run here weren't blind: the calculation, and our rules for which values count, were refined after results on those cases had been seen, though nothing was fitted to them."}, "values": {"host_band_gap_eV": 6.19, "stable_charges": [4, 0], "further_charges_may_be_stable": true, "transition_levels": [{"charges": "+4/0", "above_valence_band_eV": 2.09, "below_conduction_band_eV": 4.1}]}}}, "formation_energy_from_the_elements_in_mid_gap": {"about": "The guest comes from its element at 0 K, and any atom that it replaces returns to its own, so no compound limits their chemical potentials. The Fermi level is in the middle of HSE06's gap, and each method has its own lowest charge there. The elements have r²SCAN's structures and magnetic orders in each method, but for weak moments and moves worth under 0.05 eV, and any change that r²SCAN found in a larger supercell is added in each. Unless it's noted otherwise, the r²SCAN and rev-vdW-DF2 values are VASP's, shifted by our DFT code's difference from it on single points in r²SCAN. The HSE06 value comes from the same code and supercells as its levels, with no dispersion forces. The rev-vdW-DF2 value comes from single points in VASP on r²SCAN's structures and spins, at each charge within 0.5 eV of the lowest in r²SCAN. HSE06's and rev-vdW-DF2's formation energies haven't been checked against measurements. The shift of VASP's values is 0.24 eV downwards.", "r²SCAN": {"program": "VASP, shifted towards our DFT code", "charge": 0, "energy_eV": 2.0}, "HSE06": {"program": "our DFT code", "charge": 0, "energy_eV": 2.13, "by_charge_with_fermi_level_at_valence_band_top_eV": {"+4": -3.23, "0": 2.13}}, "rev-vdW-DF2": {"program": "VASP, shifted towards our DFT code", "charge": 0, "energy_eV": 1.93}, "agreement": {"on_the_sign": "they agree", "spread_eV": 0.2, "spread_as_percent_of_the_mean_size": 10}}, "explaining_quantities": {"about": "These are for the first supercell, and the charges that came out stable, except those whose energy is only an estimate. Each functional relaxes from the last one's structure, and stops once it's predicted to gain under 8 meV more (16 in r²SCAN, after its first step), so distances may be a few hundredths of an Å off its own minimum, or still the last one's. One k-point can split bonds that should be equal, by as much as 6% for a soft centre in a narrow gap, and so a splitting of that size doesn't show a real distortion. A guest's move off its site may be false too. Orbitals are Kohn–Sham ones at the supercell's one k-point, which misses the band edges, and count from that functional's own valence-band top with no correction for the cell's charge, so they aren't transition levels. The nearest atoms needn't all be bonded.", "host_band_edges_on_r²SCAN's_structure_with_the_mean_potentials_aligned": {"r²SCAN": {"valence_band_top_eV": 0.0, "conduction_band_bottom_eV": 3.94}, "HSE06": {"valence_band_top_eV": -0.71, "conduction_band_bottom_eV": 4.32}}, "host_static_permittivity_in_r²SCAN_principal_values": [24.3, 39.6, 39.6], "r²SCAN": {"moments_and_shares": "within VASP's atomic spheres", "nearest_atoms_of_the_replaced_atom_Å": {"O": [2.03, 2.03, 2.03, 2.23, 2.23, 2.23]}, "by_charge": {"+4": {"nearest_atoms_Å": {"O": [2.44, 2.6, 2.63, 2.65, 2.73, 2.73, 2.78, 2.82, 2.97, 2.97]}, "guest_off_its_site_Å": 0.62, "largest_move_of_a_host_atom_Å": 0.92, "the_cell's_moment_μB": 0, "highest_filled_orbital": {"eV": 0.16, "percent_on_the_guest": 0}, "lowest_empty_orbital": {"eV": 3.48, "percent_on_the_guest": 1}}, "0": {"nearest_atoms_Å": {"O": [2.3, 2.3, 2.3, 2.62, 2.63, 2.64]}, "guest_off_its_site_Å": 0.5, "largest_move_of_a_host_atom_Å": 0.41, "the_cell's_moment_μB": 0, "highest_filled_orbital": {"eV": 0.16, "percent_on_the_guest": 3}, "lowest_empty_orbital": {"eV": 3.84, "percent_on_the_guest": 0}}, "-1": {"is_settled": false, "nearest_atoms_Å": {"O": [2.3, 2.31, 2.31, 2.64, 2.65, 2.66]}, "guest_off_its_site_Å": 0.52, "largest_move_of_a_host_atom_Å": 0.44, "the_cell's_moment_μB": 1, "moment_on_the_guest_μB": 0.0, "highest_filled_orbital": {"eV": 3.42, "percent_on_the_guest": 0}, "lowest_empty_orbital": {"eV": 3.79, "percent_on_the_guest": 0}}}}, "HSE06": {"moments_and_shares": "Hirshfeld's and Voronoi's, in our DFT code", "nearest_atoms_of_the_replaced_atom_Å": {"O": [2.06, 2.06, 2.06, 2.24, 2.25, 2.25]}, "by_charge": {"+4": {"nearest_atoms_Å": {"O": [2.55, 2.58, 2.61, 2.74, 2.78, 2.79, 2.85, 2.92, 2.97]}, "guest_off_its_site_Å": 0.58, "largest_move_of_a_host_atom_Å": 0.78, "the_cell's_moment_μB": 0, "highest_filled_orbital": {"eV": 0.26, "percent_on_the_guest": 0}, "lowest_empty_orbital": {"eV": 4.88, "percent_on_the_guest": 0}}, "0": {"nearest_atoms_Å": {"O": [2.31, 2.31, 2.31, 2.64, 2.65, 2.65]}, "guest_off_its_site_Å": 0.49, "largest_move_of_a_host_atom_Å": 0.37, "the_cell's_moment_μB": 0, "highest_filled_orbital": {"eV": 0.13, "percent_on_the_guest": 2}, "lowest_empty_orbital": {"eV": 5.15, "percent_on_the_guest": 0}}, "-1": {"is_settled": false, "nearest_atoms_Å": {"O": [2.31, 2.31, 2.33, 2.66, 2.66, 2.68, 2.85]}, "guest_off_its_site_Å": 0.52, "largest_move_of_a_host_atom_Å": 0.41, "the_cell's_moment_μB": 1, "moment_on_the_guest_μB": 0.01, "highest_filled_orbital": {"eV": 4.25, "percent_on_the_guest": 0}, "lowest_empty_orbital": {"eV": 5.02, "percent_on_the_guest": 0}}}}, "DD-RSH-CAM": {"moments_and_shares": "Hirshfeld's and Voronoi's, in our DFT code", "nearest_atoms_of_the_replaced_atom_Å": {"O": [2.08, 2.08, 2.08, 2.25, 2.26, 2.26]}, "by_charge": {"+4": {"nearest_atoms_Å": {"O": [2.47, 2.52, 2.55, 2.61, 2.74, 2.77, 2.81, 2.85, 2.92, 2.97]}, "guest_off_its_site_Å": 0.55, "largest_move_of_a_host_atom_Å": 0.78, "the_cell's_moment_μB": 0, "highest_filled_orbital": {"eV": 0.16, "percent_on_the_guest": 0}, "lowest_empty_orbital": {"eV": 5.95, "percent_on_the_guest": 0}}, "0": {"nearest_atoms_Å": {"O": [2.33, 2.34, 2.34, 2.64, 2.65, 2.65]}, "guest_off_its_site_Å": 0.47, "largest_move_of_a_host_atom_Å": 0.37, "the_cell's_moment_μB": 0, "highest_filled_orbital": {"eV": 0.1, "percent_on_the_guest": 1}, "lowest_empty_orbital": {"eV": 6.2, "percent_on_the_guest": 0}}, "-1": {"is_settled": false, "nearest_atoms_Å": {"O": [2.33, 2.34, 2.35, 2.66, 2.66, 2.68, 2.84, 2.91]}, "guest_off_its_site_Å": 0.51, "largest_move_of_a_host_atom_Å": 0.41, "the_cell's_moment_μB": 1, "moment_on_the_guest_μB": 0.01, "highest_filled_orbital": {"eV": 4.68, "percent_on_the_guest": 0}, "lowest_empty_orbital": {"eV": 6.07, "percent_on_the_guest": 0}}}}}, "structure": {"host": {"relaxed_in": "r²SCAN", "relaxed_by": "our DFT code", "cell": {"a": 5.138, "c": 13.884}, "sites": [["Li", "6a", 0, 0, 0], ["Nb", "6a", 0, 0, 0.2181], ["O", "18b", 0.0448, 0.3435, 0.2812]], "starting_structure": "a measured one from the Crystallography Open Database"}, "defect_in_r²SCAN": {"supercell_vectors_Å": [[-5.138, -8.899, 0.0], [-10.275, 0.0, 0.0], [-5.138, -2.966, -9.256]], "the_16_nearest_atoms_from_the_guest_by_charge_Å": {"+4": [["O", -1.06, -2.19, -0.19], ["O", 0.82, 1.15, 2.19], ["O", 2.57, 0.32, -0.43], ["O", -1.82, 1.89, -0.39], ["O", 0.45, 1.38, -2.31], ["O", -1.66, -0.06, 2.17], ["O", 0.63, -1.63, 2.16], ["O", 0.95, -1.37, -2.27], ["O", -1.73, -0.42, -2.38], ["O", 1.4, 2.62, -0.01], ["Nb", 2.52, 1.4, 1.43], ["O", 1.55, -2.86, -0.12], ["Nb", -0.02, 3.06, -1.15], ["O", -3.3, -0.22, 0.0], ["Nb", -0.09, -0.17, -3.34], ["Nb", -2.74, 1.29, 1.42]], "0": [["O", 2.28, 0.09, -0.31], ["O", -1.23, 1.92, -0.31], ["O", -1.07, -2.02, -0.3], ["O", 0.95, 1.3, 2.07], ["O", 0.64, -1.49, 2.07], ["O", -1.62, 0.18, 2.07], ["O", 0.97, -1.33, -2.48], ["O", 0.65, 1.51, -2.48], ["O", -1.65, -0.2, -2.48], ["O", 1.61, 2.75, -0.21], ["O", 1.57, -2.78, -0.21], ["O", -3.21, 0.03, -0.22], ["Nb", 2.63, 1.5, 1.2], ["Nb", -2.62, 1.54, 1.2], ["Nb", -0.03, -3.04, 1.2], ["Nb", 2.67, -1.55, -1.16]], "-1, not settled": [["O", 2.28, 0.06, -0.28], ["O", -1.04, -2.04, -0.27], ["O", -1.22, 1.95, -0.23], ["O", 0.96, 1.28, 2.1], ["O", -1.59, 0.14, 2.11], ["O", 0.66, -1.5, 2.09], ["O", 0.63, 1.47, -2.4], ["O", -1.65, -0.21, -2.43], ["O", 0.99, -1.38, -2.45], ["O", 1.65, 2.74, -0.18], ["Nb", -2.59, 1.48, 1.18], ["O", -3.21, 0.0, -0.18], ["O", 1.59, -2.82, -0.18], ["Nb", 0.05, 3.05, -1.18], ["Nb", 2.64, 1.48, 1.23], ["Nb", -2.64, -1.56, -1.17]]}}}, "notes": {"on all the methods": ["Charges from +4 to −2 were calculated, in a supercell of 80 atoms whose images lie 10.3 Å apart. There, at one mean-value k-point, away from Γ, VASP relaxed 95 defect structures with PBEsol, and then, with r²SCAN, the best at each charge that the defect held. A relaxation stops, often at its first step in the second functional, once it is predicted to gain under 4 meV more in the first or 8 meV in the second (16 after its first step), and that gain is counted. One that runs out of steps may have up to 50 meV left. The size correction (after Kumagai and Oba) uses a static permittivity of 24 to 40 by axis. Of the structures in PBEsol, 52 began from random distortions, at charges of +4, +3, +1, 0 and −1, and 17 of these came to no usable end. Where PBEsol left other forms near the best there, the lowest few were relaxed in r²SCAN too. Last, one in PBEsol began from the best structure of a nearby charge. That stage found no clearly lower state that is counted. After all that, one more structure was supplied, since other runs of ours suggested a lower state or a further stable charge. At +3 there was one that we had relaxed from one of this search's own, whose holes were spread in PBEsol. That one was relaxed in r²SCAN in the first supercell and, if it was sound there, in the larger one, which decides. That lowered r²SCAN's own state by 0.41 eV at +3. No such find was supplied at other charges, whose changes in the larger supercell stay as they were.", "An electron that might trap itself beside it wasn't sought.", "This K has no valence electron left to give once the defect's charge is 0, so at +4 the further holes are on the host's atoms.", "Only the nearest neighbours are listed, so longer bonds may be left out.", "Every value leaves out spin–orbit coupling, which in r²SCAN narrows the host's gap by 0.04 eV (1%).", "The host was relaxed with its symmetry kept. On a coarser k-mesh that both codes took, VASP's gap with the supercell's PAW files differs from our DFT code's in HSE06 by −0.108 eV (−2.2%), and in DD-RSH-CAM by −0.125 eV (−2.1%). The conduction-band bottom is set by our DFT code's gap, so depths below it from VASP's cells would change by as much against VASP's own.", "DD-RSH-CAM's share of exact exchange comes from the electronic permittivity in r²SCAN, and wasn't made self-consistent. Fitted to the screening in the random-phase approximation on r²SCAN's bands, its inverse range is 1.40 Å⁻¹.", "The search can still miss a lower structure. In 91 settled defects of a random sample, twelve further random starting structures at each charge that they held lowered the least energy at some Fermi level by over 0.1 eV in 11, in r²SCAN's first supercell. The median of those falls was 0.4 eV (17% of the gap), and the largest 1.9 eV. Counting unstable charges too, 27 of 424 states fell by over 0.1 eV. This record's values include no such further random structures.", "To scale any error here, 0.1 eV is 2% of this crystal's gap in HSE06. The tests and other runs of ours that the methods' notes cite mostly used earlier builds of the programs."], "on r²SCAN": ["Aligned by the mean electrostatic potential, HSE06's valence-band top lies 0.71 eV below r²SCAN's, and its conduction-band bottom 0.38 eV above r²SCAN's, whose gap is 3.94 eV with the supercell's settings. Unless it is said below, a deep level stays put while those edges move, so its depth changes by that edge's shift.", "With r²SCAN, VASP also relaxed the states that are stable or nearly so in a larger supercell, of 190 atoms whose images lie 13.7 Å apart, and corrected them likewise. That changed their energies by +0.26 eV at +4, +0.17 eV at +3, +0.10 eV at +2, +0.01 eV at +1, 0.00 eV at +1 with the hole trapped, −0.15 eV at 0 and −0.11 eV at −1. The results include those changes, while the structures and the relaxation that follows a capture are the first cell's. Any other charge takes the change of the nearest one that was repeated without a trapped carrier. Counting from the valence-band top, the first cell alone gave (+4/0) at 1.29 eV; (0/−1) at 4.75 eV. Not all of that is settled. A still larger cell might move (+4/0) and the formation energy by up to as much again, either way.", "The level (+4/0) takes more than one electron at once (negative U), and there the charge +3 lies 0.07 eV higher, +2 lies 0.72 eV higher and +1 lies 0.15 eV higher. At a charge of −1 the electron has a wide orbital made of the band's own states, so that electron's energy is counted from the conduction-band bottom, and moves with it from r²SCAN to HSE06.", "At a charge of +4 the defect can capture an electron from the conduction-band bottom, which frees 3.77 eV. The atoms then move, by 5.0 amu^½ Å in mass-weighted distance, and give 2.86 eV to phonons, so the emission peaks at 0.91 eV. Of that relaxation, 0.17 eV is the correction for the cell's size, mostly for the ions' polarisation beyond it. The motion and its forces are only those within the cell. The two states' parabolas cross 0.07 eV up, which is the classical barrier to capture without light. Any error in HSE06's gap passes into these energies. This capture is at the level (+4/+3), 1.26 eV above the valence-band top and 3.77 eV below the conduction-band bottom. That isn't among the levels above, since the state at a charge of +3 misses being stable by 0.07 eV where it comes nearest. With the atoms held, the captured electron's level lies near its band as the supercell's own run has that, which needn't be at the edge from which these energies count. So it may be mixed with that band's states, which would weaken the forces, and the phonons' energy, the Huang–Rhys factor and any emission's width aren't settled. By these energies so much of what the capture frees goes to phonons that it would hardly give light, so its peak is only for information. The electron is taken from its band's edge, though by this method it first traps itself in this crystal, by 0.37 eV, which would lower the zero-phonon line by as much. In our tests of an earlier version of this method in GaN, emission peaks were 0.15 to 0.9 eV too low, or 4 to 26% of its gap.", "At a charge of −1, but for the move of the conduction-band bottom to HSE06's, electrons are bound hardly more deeply than in the perfect crystal, if at all, and may lie on the host. So that charge isn't counted. Whether a charge more negative than 0 is stable isn't known, since that turns on an energy that this method can't give.", "These numbers aren't settled, and are only for information. With the Fermi level at the valence-band top, the formation energy came out at 6.70 eV at a charge of −1. Counted from the valence-band top, the runs put the level (0/−1) at 4.79 eV.", "O₂ is taken as no richer than at 1000 K and 1 bar, and all else is at 0 K. With the Fermi level less than 0.72 eV above the valence-band top its energy is below zero, so it would form until it had pushed the Fermi level back.", "The supercell's shape and volume were held, and the strain around this K reaches its images, so the formation energies may be too high or too low.", "By this method, but for the move of the valence-band top to HSE06's, the last hole at a charge of +4 is bound hardly more deeply, if at all, than one that traps itself in the perfect crystal, which gains 0.74 eV with its self-interaction avoided. So it may belong or pass to the host, and that charge may not be stable. In such a compound of Nb, HSE06's gap may be too wide as well as too narrow, and the levels' depths err with it. The edges' error also passes into the formation energies of charged states, and of those with a shallow or localised carrier.", "At a charge of +4, some of the holes are in a bond between the host's own O atoms. In r²SCAN the lowest such bond that we found in the perfect crystal, calculated likewise, has its own level (+2/0) 0.97 eV above the valence-band top. To move two of the defect's holes into one far away would cost 1.17 eV at +4. The perfect crystal wasn't tried with several such bonds, which may attract each other, so a level at which a second one forms may still be the host's.", "The chemical potentials rest on energies at 0 K in r²SCAN, by our DFT code, of the elements, the host and any competing phases, each relaxed within its symmetry and searched for lower magnetic states in small cells. Those phases were picked from lists of known and predicted crystals by earlier calculations and learned potentials' estimates, so one may have been missed. Unmeasured cells that seem to be only the host with a little of the guest weren't counted.", "The formation energy depends only on the difference between the two chemical potentials, and other pairs may give the same.", "Between the charges +4 and 0 this K's Bader charge changes by only 0.04 e, so the carriers that make that difference probably lie mostly on the host's atoms.", "Between the charges 0 and −1 this K's Bader charge changes by only 0.01 e, so the carriers that make that difference probably lie mostly on the host's atoms."], "on HSE06": ["Our DFT code then relaxed the perfect cell and eight of the defect's structures in HSE06, on the same lattice. The perfect cell's atoms moved by up to 0.06 Å, which gained 0.96 eV, and the defect's structures were given the same moves beforehand. The valence-band top and the gap of 5.13 eV are HSE06's by our DFT code for the crystal's own cell, whose atoms were relaxed likewise, but on a k-mesh and with its symmetry kept. That widened the gap by 0.10 eV.", "The study in r²SCAN has these doubts. At a charge of −1, but for the move of the conduction-band bottom to HSE06's, electrons are bound hardly more deeply than in the perfect crystal, if at all, and may lie on the host. So that charge isn't counted. Whether a charge more negative than 0 is stable isn't known, since that turns on an energy that this method can't give. The hybrid started only from what was supplied, and from that study's structures, so a level beside a charge of −1 isn't settled here either.", "A carrier that is widely spread in r²SCAN isn't shown to be localised in the hybrid. Such an electron's level is less sure. The levels beside a charge of −1 aren't settled.", "A charge of −1 isn't counted, since its last carriers may belong to the host, and stay near the defect only in so small a cell. But it may be a real state of the defect.", "At each structure's end our DFT code searched for a lower electronic state, with the net spin free. The atoms were held in that search, so it can miss a state that is lower only once they have moved. For the states that count it found none more than 0.03 eV lower.", "Last, this hybrid relaxed the defect straight from each supplied structure. At +3 that gave the state that counts, whose gain on relaxing is from there.", "With r²SCAN, VASP also relaxed the states that are stable or nearly so in a larger supercell, of 190 atoms whose images lie 13.7 Å apart, and corrected them likewise. That changed their energies by +0.26 eV at +4, +0.17 eV at +3, +0.10 eV at +2, +0.01 eV at +1, −0.15 eV at 0 and −0.11 eV at −1. HSE06 wasn't run in that cell, and its energies at those charges are given the same changes. A still larger cell might move a level by up to as much again, either way. Any other charge takes the change of the nearest one that was repeated without a trapped carrier. Where its own hole is spread and not trapped, that state takes the change of the one without it.", "As the Fermi level rises through the gap, the defect's charge seems to go from +4 to 0, then −1. (+4/0) lies 1.34 eV above the valence-band top and 3.79 eV below the conduction-band bottom. It takes more than one electron at once (negative U), and there the charge +3 lies 0.29 eV higher, +2 lies 0.96 eV higher and +1 lies 0.42 eV higher. (0/−1) isn't settled, and came out 4.75 eV above the valence-band top and 0.38 eV below the conduction-band bottom.", "Counting from the valence-band top, the study from r²SCAN's energies, in HSE06's gap of 5.03 eV on r²SCAN's structure, has (+4/0) at 1.19 eV; (0/−1) at 4.79 eV. Not all of that study's levels are settled.", "At a charge of 0, it has 6 O at 2.31 to 2.65 Å, where Li had 6 O at 2.09 to 2.26 Å, and lies 0.5 Å off the site. At a charge of −1, with one unpaired electron and 76% of the atoms' spin on six Nb, it has 6 O at 2.31 to 2.68 Å, where Li had 6 O at 2.09 to 2.26 Å, and lies 0.5 Å off the site.", "The defect's own relaxation in HSE06 gained 0.25 eV at +4, 0.14 eV at +3, 0.18 eV at +2, 0.07 eV at +1, 0.04 eV at 0 and 0.05 eV at −1.", "The following capture's numbers are only for information, and aren't settled, since one of its two states isn't counted as stable. At a charge of +4 the defect can capture an electron from the conduction-band bottom, which frees 3.50 eV. The atoms then move, by 5.6 amu^½ Å in mass-weighted distance, and give 2.96 eV to phonons, so the emission peaks at 0.54 eV. Of that relaxation, 0.20 eV is the correction for the cell's size, mostly for the ions' polarisation beyond it. The motion and its forces are only those within the cell. By the forces that set off that motion, the phonons' mean energy is 17 meV, and so the Huang–Rhys factor is 172. That makes the band 0.53 eV wide at half its height in the cold, and 0.94 eV at 300 K. The two states' parabolas cross 0.02 eV up, which is the classical barrier to capture without light. Any error in HSE06's gap passes into these energies. This capture is at the level (+4/+3), 1.63 eV above the valence-band top and 3.50 eV below the conduction-band bottom. That isn't among the levels above, since the state at a charge of +3 misses being stable by 0.29 eV where it comes nearest. In that state, with one unpaired electron and 72% of the atoms' spin on one O, it has 8 O at 2.42 to 2.87 Å, where Li had 6 O at 2.09 to 2.26 Å, and lies 0.6 Å off the site, and one O atom has moved 0.9 Å away from the defect's site, and two O have formed a bond of 1.46 Å.", "In the study in r²SCAN, but for the move of the valence-band top to HSE06's, the last hole at a charge of +4 is bound hardly more deeply, if at all, than one that traps itself in the perfect crystal, which gains 0.74 eV with its self-interaction avoided. So it may belong or pass to the host, and that charge may not be stable. In such a compound of Nb, HSE06's gap may be too wide as well as too narrow, and the levels' depths err with it.", "At a charge of +4, some of the holes are in a bond between the host's own O atoms. In HSE06 the lowest such bond that we found in the perfect crystal, calculated likewise, has its own level (+2/0) 1.07 eV above the valence-band top. To move two of the defect's holes into one far away would cost 1.49 eV at +4. The perfect crystal wasn't tried with several such bonds, which may attract each other, so a level at which a second one forms may still be the host's."], "on DD-RSH-CAM": ["Our DFT code then relaxed the perfect cell and eight of the defect's structures in DD-RSH-CAM, on the same lattice. The perfect cell's atoms moved by up to 0.08 Å, which gained 1.75 eV, and the defect's structures were given the same moves beforehand. The valence-band top and the gap of 6.19 eV are DD-RSH-CAM's by our DFT code for the crystal's own cell, whose atoms were relaxed likewise, but on a k-mesh and with its symmetry kept. That widened the gap by 0.16 eV. DD-RSH-CAM's share of exact exchange falls from 100% at short range to 20% at long range, which is the inverse of the crystal's electronic permittivity, and is half way between at 0.3 Å. Where a band edge is made of d levels whose shell isn't full, DD-RSH-CAM's gap can be far too wide: by 1 to 3 eV in the monoxides from MnO to NiO (Liu et al., 2020, J. Phys.: Condens. Matter 32, 015502). In our tests it is 0.7 eV too wide in TiO₂, whose shell is empty, and in LiCoO₂, whose cobalt has no moment, it is 6.5 eV where HSE06 gives 4.2.", "The study in r²SCAN has these doubts. At a charge of −1, but for the move of the conduction-band bottom to HSE06's, electrons are bound hardly more deeply than in the perfect crystal, if at all, and may lie on the host. So that charge isn't counted. Whether a charge more negative than 0 is stable isn't known, since that turns on an energy that this method can't give. The hybrid started only from what was supplied, and from that study's structures, so a level beside a charge of −1 isn't settled here either.", "A carrier that is widely spread in r²SCAN isn't shown to be localised in the hybrid. Such an electron's level is less sure. The levels beside a charge of −1 aren't settled.", "A charge of −1 isn't counted, since its last carriers may belong to the host, and stay near the defect only in so small a cell. But it may be a real state of the defect.", "At each structure's end our DFT code searched for a lower electronic state, with the net spin free. The atoms were held in that search, so it can miss a state that is lower only once they have moved. For the states that count it found none more than 0.03 eV lower.", "Last, this hybrid relaxed the defect straight from each supplied structure. At +3 that gave the state that counts, whose gain on relaxing is from there.", "With r²SCAN, VASP also relaxed the states that are stable or nearly so in a larger supercell, of 190 atoms whose images lie 13.7 Å apart, and corrected them likewise. That changed their energies by +0.26 eV at +4, +0.17 eV at +3, +0.10 eV at +2, +0.01 eV at +1, −0.15 eV at 0 and −0.11 eV at −1. DD-RSH-CAM wasn't run in that cell, and its energies at those charges are given the same changes. A still larger cell might move a level by up to as much again, either way. Any other charge takes the change of the nearest one that was repeated without a trapped carrier. Where its own hole is spread and not trapped, that state takes the change of the one without it.", "As the Fermi level rises through the gap, the defect's charge seems to go from +4 to 0, then −1. (+4/0) lies 2.09 eV above the valence-band top and 4.10 eV below the conduction-band bottom. It takes more than one electron at once (negative U), and there the charge +3 lies 0.11 eV higher, +2 lies 1.08 eV higher and +1 lies 0.28 eV higher. (0/−1) isn't settled, and came out 5.51 eV above the valence-band top and 0.68 eV below the conduction-band bottom.", "Counting from the valence-band top, the study from r²SCAN's energies, in HSE06's gap of 5.0 eV, has (+4/0) at 1.19 eV; (0/−1) at 4.79 eV. That puts (+4/0) 3.84 eV and (0/−1) 0.24 eV below HSE06's conduction-band bottom. Not all of that study's levels are settled.", "At a charge of 0, it has 6 O at 2.33 to 2.65 Å, where Li had 6 O at 2.10 to 2.27 Å, and lies 0.5 Å off the site. At a charge of −1, with one unpaired electron and 61% of the atoms' spin on four Nb, it has 7 O at 2.33 to 2.84 Å, where Li had 6 O at 2.10 to 2.27 Å, and lies 0.5 Å off the site. At a charge of +4, it has 10 O at 2.47 to 2.97 Å, where Li had 6 O at 2.10 to 2.27 Å, and lies 0.5 Å off the site, and one Li atom has moved 0.8 Å off its site, and two O have formed a bond of 1.44 Å.", "The defect's own relaxation in DD-RSH-CAM gained 0.45 eV at +4, 0.29 eV at +3, 0.37 eV at +2, 0.27 eV at +1, 0.08 eV at 0 and 0.09 eV at −1.", "The following capture's numbers are only for information, and aren't settled, since one of its two states isn't counted as stable. At a charge of +4 the defect can capture an electron from the conduction-band bottom, which frees 4.00 eV. Its luminescence isn't settled, since a carrier has a wide orbital, which in so small a cell gains too much by exchange with itself, so these numbers are only for information. The atoms then move, by 5.9 amu^½ Å in mass-weighted distance, and give 3.18 eV to phonons, so the emission peaks at 0.82 eV. Of that relaxation, 0.22 eV is the correction for the cell's size, mostly for the ions' polarisation beyond it. The motion and its forces are only those within the cell. By the forces that set off that motion, the phonons' mean energy is 23 meV, and so the Huang–Rhys factor is 138. That makes the band 0.64 eV wide at half its height in the cold, and 0.98 eV at 300 K. The two states' parabolas cross 0.05 eV up, which is the classical barrier to capture without light. Any error in DD-RSH-CAM's gap passes into these energies. This capture is at the level (+4/+3), 2.20 eV above the valence-band top and 4.00 eV below the conduction-band bottom. That isn't among the levels above, since the state at a charge of +3 misses being stable by 0.11 eV where it comes nearest. In that state, with one unpaired electron and 79% of the atoms' spin on one O, it has 9 O at 2.42 to 2.94 Å, where Li had 6 O at 2.10 to 2.27 Å, and lies 0.6 Å off the site, and one O atom has moved 0.9 Å away from the defect's site, and two O have formed a bond of 1.44 Å.", "In the study in r²SCAN, but for the move of the valence-band top to HSE06's, the last hole at a charge of +4 is bound hardly more deeply, if at all, than one that traps itself in the perfect crystal, which gains 0.74 eV with its self-interaction avoided. So it may belong or pass to the host, and that charge may not be stable.", "At a charge of +4, some of the holes are in a bond between the host's own O atoms. In DD-RSH-CAM the lowest such bond that we found in the perfect crystal, calculated likewise, has its own level (+2/0) 1.80 eV above the valence-band top. To move two of the defect's holes into one far away would cost 1.66 eV at +4. The perfect crystal wasn't tried with several such bonds, which may attract each other, so a level at which a second one forms may still be the host's."]}, "run_times": ["HSE06 single point, with a search for lower states, in our DFT code (80 atoms): 359 s on 8 vCPUs (AMD EPYC).", "HSE06 relaxation, with a search for lower states, in our DFT code, 8 runs (80 atoms): 281 to 1,005 s each on 8 vCPUs (AMD EPYC, Intel Xeon).", "HSE06 band edges of the host in our DFT code (10 atoms): 14 s on 16 vCPUs (AMD EPYC).", "HSE06 relaxation of the host's own cell in our DFT code (10 atoms): 31 s on 8 vCPUs (AMD EPYC).", "HSE06 band edges of the host in our DFT code (10 atoms): 104 s on 8 vCPUs (Intel Xeon).", "DD-RSH-CAM single point, with a search for lower states, in our DFT code (80 atoms): 384 s on 8 vCPUs (AMD EPYC).", "DD-RSH-CAM relaxation, with a search for lower states, in our DFT code, 9 runs (80 atoms): 386 to 5,512 s each on 8 vCPUs (AMD EPYC, Intel Xeon).", "DD-RSH-CAM band edges of the host in our DFT code (10 atoms): 30 s on 16 vCPUs (AMD EPYC).", "DD-RSH-CAM relaxation of the host's own cell in our DFT code (10 atoms): 57 s on 8 vCPUs (AMD EPYC).", "DD-RSH-CAM band edges of the host in our DFT code (10 atoms): 84 s on 8 vCPUs (Intel Xeon).", "HSE06 relaxation, with a search for lower states, in our DFT code, 2 runs (80 atoms): 25 to 27 s each on one H100.", "HSE06 single point, with a search for lower states, in our DFT code (80 atoms): 21 s on one H100.", "DD-RSH-CAM relaxation, with a search for lower states, in our DFT code, 2 runs (80 atoms): 40 to 49 s each on one H100.", "DD-RSH-CAM single point, with a search for lower states, in our DFT code (80 atoms): 42 s on one H100.", "HSE06 single point of a reference in our DFT code, 2 runs (1 atoms): 10 to 16 s each on 8 vCPUs (AMD EPYC).", "r²SCAN single point, with a search for lower states, in our DFT code, 4 runs (80 atoms): 29 to 166 s each on 8 vCPUs (AMD EPYC).", "r²SCAN single point of a reference in our DFT code, 2 runs (1 atoms): 3 to 4 s each on 8 vCPUs (AMD EPYC)."]}